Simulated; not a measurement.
{"formula": "Rb2CaVF6", "space_group": "Fm-3m", "property": "effective masses", "method": {"name": "r²SCAN+U without spin–orbit coupling or phonons, as the bare bands' conductivity masses, averaged over each edge's carriers at 300 K", "program": "The DFT code and BoltzTraP2 26.3.1"}, "notes": ["The distance to the next band is the least at one k-point, among the states within 0.1 eV of the edge.", "The masses are averaged over magnetic domains.", "The moments are held in their order, which a real crystal may have lost at 300 K. Another order, even of nearly the same energy, can halve or double a heavy mass.", "Values are capped at 50 mₑ. A heavier mass is only rough, and the interpolation's noise can make it far too light.", "These masses can depend strongly on the U, and with the same U two codes differed by a quarter in one of our tests. Real carriers in such a crystal may hop as small polarons, which are left out.", "The remaining notes are on the crystal's structure and ground state.", "In our tests on five chlorides and bromides, the gap in r²SCAN with a U was up to 1.5 eV too narrow. We have tested no fluoride, whose gap may be several eV too narrow.", "r²SCAN+U can choose the wrong magnetic order, or give one to a crystal that really has none."], "caution": "Some of these results are doubtful; see the notes after them.", "values": {"electron_mass_mₑ": 0.5, "electron_density_of_states_mass_mₑ": 0.5, "effective_density_of_conduction_states_at_300_K_per_cm3": 8.8e+18, "distance_to_the_next_conduction_band_of_its_spin_eV": 1.21, "hole_mass_mₑ": "over 50", "hole_density_of_states_mass_mₑ": 24, "effective_density_of_valence_states_at_300_K_per_cm3": 3e+21, "distance_to_the_next_valence_band_of_its_spin_eV": 0.0}, "structure": {"cell": {"a": 8.62}, "sites": [["Rb", "8c", 0.25, 0.25, 0.25], ["Ca", "4a", 0, 0, 0], ["V", "4b", 0.5, 0.5, 0.5], ["F", "24e", 0.2581, 0, 0]], "relaxed_in": "r²SCAN+U (U = 1 eV on V)", "starting_structure": "a calculated one from the Alexandria database"}, "ground_state": {"method": "r²SCAN+U", "program": "dft", "energy_above_hull_meV_per_atom": 0, "magnetic_order": "antiferromagnetic", "kind_of_order_is_decided_in_this_method": false}, "notes_on_the_results": {"notes": ["Holes: 51 mₑ in all directions. Their density-of-states mass, with all bands and valleys, is 24.2 mₑ. At the edge's own wavevector, the next band of its spin lies 0.06 eV lower. Among the states within 0.1 eV of the edge, that vertical distance falls to zero.", "The magnetic cell is twice as large as the crystal's primitive cell. That folds the bands, so the next band can be the same one, brought from another wavevector.", "A check of the slopes at some points suggests that the interpolation makes the holes about 14% too heavy.", "The remaining notes are on the crystal's structure and ground state.", "The magnetic order is undecided, since the lowest states are too close to rank with confidence.", "The gap depends on the order: in r²SCAN+U and on the same k-points, another state, with a net moment of 3.0 μB per formula unit, has a gap that is 0.09 eV narrower."], "on_the_method": {"known_error": "We have no test on magnets or on bands as narrow as its holes', whose masses depend strongly on the functional and the U, and whose real carriers often hop as small polarons."}}, "run_times": {"this_property": ["r²SCAN+U single point with band energies, 5 runs (20 atoms, 108 k-points, spin-polarised): from 19 s (bands at 30 k-points) to 78 s (bands at 320 k-points) on 16 vCPUs (AMD EPYC), summing to 3.1 min.", "BoltzTraP2, band interpolation and Boltzmann transport (20 atoms, 8 bands, 115 irreducible k-points): 4 s on 4 vCPUs (AMD EPYC).", "Together these used 50 vCPU-minutes."]}}